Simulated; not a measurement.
{"formula": "Ti6RhPd5", "space_group": "Immm", "property": "magnetic moments under pressure", "method": {"name": "r²SCAN, from cells of slightly less and more volume with the shape and atoms relaxed, at 0 K", "program": "dft", "known_error": "In our tests of r²SCAN on three strongly magnetic metals, the net moment's fall with pressure was within 12% of the measured one in two of them, but three times too small in YFe₂, and in 29 crystals whose d ln m/d ln V was 1 or more, another meta-GGA found no magnetic order in half, and typically differed by a factor of two in the rest."}, "notes": ["The remaining notes are on the crystal's structure and ground state.", "r²SCAN can give a metal moments that are too large, or that the real one lacks, and can choose the wrong order."], "values": {"log_moment_slope_with_log_volume": 0.99, "hydrostatic_bulk_modulus_GPa": 170}, "structure": {"cell": {"a": 4.033, "b": 7.562, "c": 12.057}, "sites": [["Ti", "4g", 0, 0.2418, 0], ["Ti", "8l", 0, 0.2541, 0.3348], ["Rh", "2b", 0, 0.5, 0.5], ["Pd", "2c", 0.5, 0.5, 0], ["Pd", "4i", 0, 0, 0.1697], ["Pd", "4j", 0.5, 0, 0.3353]], "relaxed_in": "r²SCAN", "starting_structure": "a calculated one from the Alexandria database"}, "ground_state": {"method": "r²SCAN", "program": "dft", "energy_above_hull_meV_per_atom": 27, "magnetic_order": "antiferromagnetic"}, "notes_on_the_results": {"notes": ["With 2% less and more volume (steps of 0.02 in ln V), and the shape and atoms relaxed, in the same magnetic order, the pressure changes by +3.56 and −3.24 GPa, which is a bulk modulus of 170 GPa. Each 1% of volume changes a by 0.38%, b by 0.25% and c by 0.37%.", "The integral of the spin density's size, which is 0.38 μB per atom, changes by −1.93% when squeezed and by +2.05% when stretched, so d ln m/d ln V is 0.99."]}, "run_times": {"this_property": ["r²SCAN relaxation in a fixed cell, 8 runs (24 atoms, 240 k-points, spin-polarised): from 76 s (2 steps) to 5.4 min (3 steps) on 16 vCPUs (Intel Xeon), summing to 21 min."]}}